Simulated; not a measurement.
{"formula": "Ba(O2)2", "space_group": "C2", "property": "altermagnetism and spin splitting", "method": {"name": "r²SCAN", "program": "dft", "known_error": "Its classing of a given order agreed with a second analysis for all 137 antiferromagnets in our tests, so it is as sure as the calculated order and structure."}, "notes": ["The remaining notes are on the crystal's structure and ground state.", "Where the moments lie on non-metals, the gap in r²SCAN can be far narrower than a hybrid functional's.", "r²SCAN can choose the wrong magnetic order, or give one to a crystal that really has none."], "values": {"is_altermagnet": false, "largest_spin_moment_within_a_sphere_μB": 0.31, "best_other_order_less_best_altermagnet_meV_per_magnetic_atom": -1.3}, "structure": {"cell": {"a": 8.294, "b": 4.441, "c": 4.421, "beta": 108.78}, "sites": [["Ba", "2a", 0, 0, 0], ["O", "4c", 0.1447, 0.4906, 0.7877], ["O", "4c", 0.1879, 0.2605, 0.6395]], "relaxed_in": "r²SCAN", "starting_structure": "a calculated one from the Alexandria database"}, "ground_state": {"method": "r²SCAN", "program": "dft", "energy_above_hull_meV_per_atom": 86, "magnetic_order": "antiferromagnetic"}, "notes_on_the_results": {"notes": ["In the calculated order, spins are parallel out to 1.32 Å, and opposed in all of the O1–O2 pairs at 2.74 Å and in all of the O1–O1 pairs at 2.88 Å. An element's sites are numbered as they come in the structure. The real crystal's pattern can be another.", "It isn't an altermagnet, since a translation takes one spin's atoms to the other's, which makes the two spins' bands the same at every k-point. Of the orders that were searched, the best altermagnet lies 1.3 meV per O higher. That compares the best order of each sort on the structure and k-points of the search's rougher runs, and so leaves out what each gains by relaxing."]}}